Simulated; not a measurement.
{"formula": "Zr4IrCu", "space_group": "I422", "property": "optical response and colour of a metal", "method": {"name": "r²SCAN", "program": "dft", "known_error": "In our tests on 21 metals, its reflectance near 633 nm missed the measured one by 4 percentage points in the median, but by 19 to 28 in copper, TiN and AuAl₂, and in an earlier test by 38 in VN."}, "notes": ["The spectrum is that of independent particles, without local fields or spin–orbit coupling. The free electrons' damping isn't calculated, but taken as 0.1 eV. The transitions between bands are smeared by 0.1 eV, and their lifetimes, which would smooth peaks and dips, are left out.", "A reflectance is a flat surface's at normal incidence, and the colour is that of its mirror reflection in daylight. They and ε are means over polarisations. The film is free-standing and has that mean ε, and the sunlight is AM1.5G. The sphere is far smaller than the wavelength, and a value for a range is a mean over photon energy.", "The lowest plasmon is taken as the first energy at which ε₁ rises through zero with an ε₂ under 2, or under 5 if that zero is sharp. The strongest peak of energy loss can lie far higher. Over 8 eV ε₁ often grazes zero, so the plasmon can be many eV wide, and another zero could have counted. Its energy hasn't been tested against measurement."], "structure": {"cell": {"a": 6.612, "c": 5.344}, "sites": [["Zr", "8j", 0.1629, 0.6629, 0.25], ["Ir", "2a", 0, 0, 0], ["Cu", "2b", 0, 0, 0.5]], "relaxed_in": "r²SCAN", "starting_structure": "a calculated one, made by putting other elements into a structure from the Materials Project or the Crystallography Open Database and relaxing it with the learned potential PET-OMat"}, "values": {"unscreened_plasma_energy_of_free_electrons_eV": 2.56, "least_unscreened_plasma_energy_over_polarisations_eV": 2.41, "polarisation_of_plasmon_and_onset": "along c", "lowest_plasmon_eV": 8.89, "interband_onset_eV": null, "reflectance_percent": {"450 nm": 55, "550 nm": 57, "633 nm": 59, "650 nm": 60}, "permittivity_at_633_nm": {"ε1": -5.1, "ε2": 21}, "interband_ε2": {"0.5 eV": 139, "0.75 eV": 81, "1 eV": 52, "1.25 eV": 38, "1.5 eV": 30, "2 eV": 20, "3 eV": 15, "5 eV": 9.6}, "plasmonic_quality_−ε1/ε2_at_633_nm": 0.25, "colour_CIELAB": {"L*": 80, "a*": 1, "b*": 2, "C*": 2}, "sunlight_absorbed_by_an_opaque_piece_percent": 36, "daylight_through_a_10_nm_film_percent": 22, "width_of_hyperbolic_range_eV": 0.0, "absorption_of_a_small_sphere_in_water_um2_per_um3": {"400 to 700 nm": 15, "700 to 1350 nm": 4.2}, "mean_interband_ε2_from_800_to_2500_nm": 63}, "ground_state": {"method": "r²SCAN", "program": "dft", "energy_above_hull_meV_per_atom": 20, "magnetic_order": "none"}, "notes_on_the_results": {"notes": ["The free electrons' plasma energy is 2.56 eV (2.4 across c and 2.8 along c). The plasmon is given for light polarised along c, where the crystal conducts best. That polarisation's ε₁ first rises through zero at 0.33 eV, but with an ε₂ of 157 that is too damped to count as a plasmon. The lowest zero that is sharp, or has little loss, is the plasmon at 8.89 eV.", "For light polarised along c, the ε₂ of the transitions between bands is already over 1 at 0.3 eV, the lowest energy that is looked at, so no onset is given. A clear window, in which it stays under 1 just above the plasmon, is looked for only where the plasmon lies under 5 eV.", "The absorption of a small sphere of it in water has no strong, clear peak between 0.5 and 5 eV, but rises to 55 μm² per μm³ by 5 eV. The sphere's plasmon needs ε₁ near −3.5 and a small ε₂.", "From 3.71 eV to 4.14 eV, ε₁ is negative for one polarisation and positive for another, and that is the widest of several such stretches. But to count as hyperbolic it has to be larger in size than ε₂ in both, and no such range is 0.05 eV wide. Within that stretch it comes nearest at 3.84 eV, where ε is 0.96 + 10i across c and −2.7 + 11i along c."]}, "run_times": {"this_property": ["r²SCAN single point with independent-particle optics (6 atoms, 8×8×8 k-mesh, 103 bands, k·p interpolation between the k-points): 65 s on 4 vCPUs (AMD EPYC)."]}}